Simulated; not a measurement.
{"material": "amorphous SiO₂/largely crystalline HfO₂ with an oxide layer of 50% Bi and 50% Ca", "family": "dipole layers between amorphous silica and largely crystalline hafnia", "design": {"dopant": "Ca", "codopant": "Bi", "share": 50}, "added_cations_1e14_per_cm2": {"Bi": 3.63, "Ca": 3.63}, "method": "Learned potentials made this structure. NEP89 quenched the two films, and PET-MAD relaxed them, and then, with every mass set to 25 u, melted the middle of the stack at 5000 K, held it at 3200 K for 4.5 ps, cooled it to 1400 K in 9 ps and then to 100 K, and relaxed it. r²SCAN at 500 eV (PAW, Γ point, dipole correction) then relaxed it for up to 12 steps, towards 0.12 eV/Å. Atoms tagged 0 stayed where the potentials put them, and those tagged 2 moved as one body. The undoped stacks' and crystalline oxides' values were calculated beforehand in the DFT code, with the same PAW files. A threshold shift is the vacuum step of a blank, which is the same stack with a layer of HfO₂, less this stack's.", "check_against_measurements": "This method missed its check: for six elements, differences between mean shifts were 0.32 V off, where 0.25 was allowed and predicting no change gives 0.44. That supports a large change's direction, and not its size. The other quantities are unchecked. No measured shift was compared for Bi. No measured shift was compared for Ca.", "limits": "There is no silicon channel, gate metal or fixed charge, and the layer was put at the interface by hand. The potentials have no explicit long-range electrostatics. PET-MAD's energies favour large dipoles more than r²SCAN's do, so it probably exaggerates differences between layers. The slab's free faces can set its gap. The melt's height is fixed by an assumed volume for each oxide, which the added thickness mostly repeats.", "note": "This is one small glass. Its step scatters from glass to glass by 0.6 to 1.2 V, depending on the layer, so only the mean of many is a prediction. A state's shares are as the DFT code divides it among the atoms, and another division would give other shares.", "zero_of_the_shifts": "The blank only adds HfO₂ to HfO₂, which should shift nothing, yet its vacuum step lies 0.26 ± 0.05 V from that of the stack with no layer, for an unknown cause. So the zero of these shifts is unsure by about that much, and those from the blank were mostly more negative than the measured ones.", "threshold_shift_of_all_cells_V": {"mean": -0.897, "standard_error": 0.081, "cells": 127, "mean_from_the_stack_with_no_layer": -0.626}, "r2SCAN": {"vacuum_step_hafnia_less_silica_eV": 0.199, "slab_gap_eV": 3.688, "highest_filled_state_shares": {"Si": 0.0, "O": 0.78, "Hf": 0.05, "Ca": 0.01, "Bi": 0.16}, "lowest_empty_state_shares": {"Si": 0.11, "O": 0.57, "Hf": 0.01, "Ca": 0.02, "Bi": 0.28}, "threshold_shift_V": -1.726, "largest_force_left_eV_per_angstrom": 0.364, "dopants": {"Bi": {"effective_coordination_number": 3.99, "oxygen_bond_angstrom": 2.204, "share_of_its_oxygens_on_Si": 0.59, "share_of_its_oxygens_on_Hf": 0.53}, "Ca": {"effective_coordination_number": 4.41, "oxygen_bond_angstrom": 2.332, "share_of_its_oxygens_on_Si": 0.69, "share_of_its_oxygens_on_Hf": 0.38}}, "Si_O_Si_bridges": 39, "oxygens_on_one_Si": 18, "O_O_bonds": 0}, "structure_from_the_learned_potentials": {"cell_angstrom": [10.5, 10.5, 29.0], "elements": "Si Si O O Si O Si O Si Si O O O O O O Si O O Si O O Si O O O O O Si O O O O Si O O Si Si O O Si O Si Si O O Si Si O O O O O O Si O O O O O O O Si O O Si O Si Si O O Si O O O Hf Hf O Hf Hf O Hf Hf O O O O O O Hf O O O O O O O O O Hf Hf O O O Hf Hf O O O Hf O O O O Hf O Hf O O Hf Hf O Hf Hf Hf Hf O O O O O Hf O Hf O O O O O Hf O O O Hf Ca Bi O Bi Ca O O O O Ca O O O O Bi Ca Bi O", "tags": "101011110001111000100001101100000001100111100011101010011100011000010001112212221112122122111221222121121112122221211122121121211122221121211122111111111111111111", "positions_angstrom": [[0.858, 3.85, 11.969], [3.743, 7.962, 6.123], [8.247, 6.732, 12.737], [6.683, 7.696, 8.018], [9.03, 5.75, 11.718], [1.202, 7.738, 9.486], [1.09, 9.182, 14.156], [2.742, 5.636, 9.165], [7.82, 4.75, 7.176], [2.595, 2.684, 7.452], [5.491, 1.182, 6.289], [4.017, 3.08, 12.712], [2.887, 9.994, 17.061], [7.015, 0.22, 14.219], [5.943, 9.94, 10.406], [7.615, 5.301, 8.694], [2.109, 6.927, 8.432], [10.08, 1.79, 8.289], [6.201, 6.836, 10.442], [6.416, 6.373, 8.902], [4.412, 10.348, 8.251], [3.906, 3.559, 7.772], [4.159, 0.345, 6.715], [9.049, 0.662, 11.778], [6.084, 5.037, 13.162], [9.396, 4.462, 7.013], [5.926, 8.345, 13.438], [4.294, 1.463, 10.474], [6.806, 7.455, 6.406], [1.114, 6.364, 7.3], [6.284, 1.548, 8.786], [2.072, 2.208, 8.889], [2.573, 7.153, 5.271], [4.028, 4.717, 8.893], [5.128, 5.672, 8.24], [0.136, 3.043, 10.582], [10.075, 7.834, 9.537], [6.64, 1.864, 7.22], [7.368, 5.939, 6.151], [2.13, 4.67, 11.573], [4.701, 2.79, 11.311], [1.052, 2.708, 13.119], [10.278, 10.226, 11.426], [9.496, 8.738, 6.478], [3.752, 9.564, 5.823], [1.523, 3.654, 6.779], [6.309, 9.378, 14.728], [0.671, 1.881, 9.563], [4.548, 4.12, 10.319], [0.493, 5.216, 5.083], [8.017, 4.478, 11.384], [6.892, 3.44, 6.943], [10.249, 4.971, 12.415], [9.544, 8.254, 8.039], [1.056, 6.641, 5.708], [9.447, 6.527, 10.307], [9.612, 9.043, 10.487], [0.807, 0.505, 10.381], [3.296, 7.754, 7.687], [2.926, 1.389, 6.562], [8.011, 1.134, 6.823], [4.947, 9.768, 15.573], [4.141, 0.37, 16.52], [10.473, 7.84, 5.526], [5.292, 7.533, 5.79], [9.605, 1.288, 6.795], [10.063, 10.273, 6.413], [5.201, 0.496, 9.516], [0.107, 3.94, 6.075], [7.954, 8.522, 5.936], [10.096, 2.412, 5.686], [7.04, 3.883, 12.599], [3.103, 9.5, 19.746], [10.27, 7.989, 17.968], [1.843, 4.029, 22.1], [8.563, 0.528, 23.482], [4.56, 0.424, 19.828], [4.561, 7.534, 21.906], [3.316, 0.53, 23.491], [5.977, 2.28, 22.381], [5.091, 7.484, 18.091], [1.533, 2.363, 18.688], [1.656, 5.586, 18.491], [9.814, 4.032, 21.896], [3.168, 2.081, 19.809], [9.813, 0.531, 21.9], [4.612, 2.284, 23.858], [0.576, 0.623, 18.281], [4.562, 0.534, 21.904], [0.73, 5.78, 22.382], [2.473, 7.483, 18.296], [8.4, 9.354, 19.899], [0.432, 2.33, 20.296], [9.811, 7.532, 21.897], [1.842, 7.532, 22.101], [5.288, 5.97, 15.538], [9.86, 2.283, 23.856], [7.42, 9.281, 23.905], [7.42, 5.776, 23.911], [9.466, 7.755, 19.882], [5.977, 9.28, 22.384], [8.08, 3.999, 18.242], [5.671, 5.738, 20.191], [2.17, 2.281, 23.917], [6.999, 2.344, 18.38], [9.38, 0.589, 19.659], [8.282, 0.883, 17.983], [2.171, 9.281, 23.916], [0.5, 9.223, 20.231], [3.315, 7.53, 23.493], [7.092, 0.53, 22.09], [4.562, 4.038, 21.906], [1.842, 0.53, 22.103], [6.718, 2.458, 16.269], [0.729, 2.28, 22.385], [5.47, 3.999, 18.139], [6.925, 6.528, 14.574], [3.174, 5.695, 19.932], [9.861, 9.277, 23.856], [8.566, 7.527, 23.483], [9.391, 4.138, 19.771], [7.419, 2.278, 23.905], [1.557, 9.289, 18.466], [4.16, 7.582, 19.763], [0.728, 9.28, 22.385], [10.04, 7.026, 16.182], [7.092, 4.03, 22.091], [2.447, 8.364, 14.333], [1.14, 0.215, 14.754], [5.57, 9.258, 20.293], [7.089, 7.528, 22.098], [3.315, 4.03, 23.492], [9.861, 5.778, 23.853], [8.565, 4.028, 23.481], [0.438, 5.833, 20.147], [8.394, 2.32, 20.073], [4.612, 5.781, 23.868], [5.725, 2.219, 20.15], [2.169, 5.781, 23.912], [4.273, 3.98, 19.744], [2.831, 3.943, 18.104], [8.431, 6.047, 19.715], [4.614, 9.283, 23.862], [5.975, 5.778, 22.389], [3.911, 5.472, 12.336], [7.096, 8.53, 11.533], [0.293, 3.943, 18.318], [8.259, 1.65, 15.176], [8.261, 2.228, 10.504], [8.437, 5.956, 15.72], [1.133, 5.995, 16.53], [10.342, 8.386, 14.845], [7.185, 8.315, 15.564], [4.866, 3.71, 15.974], [5.017, 0.845, 17.832], [7.902, 3.132, 13.694], [6.316, 2.724, 11.629], [0.679, 9.494, 12.547], [2.566, 1.285, 13.619], [3.708, 7.695, 16.16], [6.708, 5.908, 18.236], [3.656, 1.669, 15.625]]}, "structure_after_r2SCAN": {"cell_angstrom": [10.5, 10.5, 29.0], "elements": "Si Si O O Si O Si O Si Si O O O O O O Si O O Si O O Si O O O O O Si O O O O Si O O Si Si O O Si O Si Si O O Si Si O O O O O O Si O O O O O O O Si O O Si O Si Si O O Si O O O Hf Hf O Hf Hf O Hf Hf O O O O O O Hf O O O O O O O O O Hf Hf O O O Hf Hf O O O Hf O O O O Hf O Hf O O Hf Hf O Hf Hf Hf Hf O O O O O Hf O Hf O O O O O Hf O O O Hf Ca Bi O Bi Ca O O O O Ca O O O O Bi Ca Bi O", "tags": "101011110001111000100001101100000001100111100011101010011100011000010001112212221112122122111221222121121112122221211122121121211122221121211122111111111111111111", "positions_angstrom": [[0.827, 3.784, 12.02], [3.743, 7.962, 6.123], [8.142, 6.624, 12.613], [6.683, 7.696, 8.018], [9.001, 5.664, 11.625], [1.204, 7.765, 9.461], [1.254, 8.622, 13.612], [2.727, 5.63, 9.158], [7.82, 4.75, 7.176], [2.595, 2.684, 7.452], [5.491, 1.182, 6.289], [4.031, 2.856, 12.747], [2.695, 9.924, 16.878], [6.8, -0.067, 13.798], [5.959, 10.021, 10.429], [7.615, 5.301, 8.694], [2.109, 6.927, 8.432], [10.08, 1.79, 8.289], [6.206, 6.86, 10.419], [6.416, 6.373, 8.902], [4.412, 10.348, 8.251], [3.906, 3.559, 7.772], [4.159, 0.345, 6.715], [9.264, 0.374, 12.064], [6.062, 4.74, 13.031], [9.396, 4.462, 7.013], [5.674, 8.13, 13.09], [4.192, 1.468, 10.412], [6.806, 7.455, 6.406], [1.114, 6.364, 7.3], [6.284, 1.548, 8.786], [2.072, 2.208, 8.889], [2.573, 7.153, 5.271], [4.028, 4.717, 8.893], [5.128, 5.672, 8.24], [0.139, 2.989, 10.611], [10.077, 7.787, 9.5], [6.64, 1.864, 7.22], [7.368, 5.939, 6.151], [2.141, 4.58, 11.724], [4.632, 2.793, 11.267], [0.972, 2.574, 13.114], [10.378, 10.038, 11.323], [9.496, 8.738, 6.478], [3.752, 9.564, 5.823], [1.523, 3.654, 6.779], [6.01, 9.175, 14.383], [0.662, 1.884, 9.537], [4.47, 4.12, 10.324], [0.493, 5.216, 5.083], [8.015, 4.421, 11.187], [6.892, 3.44, 6.943], [10.186, 4.905, 12.416], [9.544, 8.254, 8.039], [1.056, 6.641, 5.708], [9.509, 6.473, 10.271], [9.525, 9.02, 10.371], [0.758, 0.464, 10.276], [3.296, 7.754, 7.687], [2.926, 1.389, 6.562], [8.011, 1.134, 6.823], [4.583, 9.578, 15.088], [3.863, 0.204, 16.072], [10.473, 7.84, 5.526], [5.292, 7.533, 5.79], [9.605, 1.288, 6.795], [10.063, 10.273, 6.413], [5.186, 0.534, 9.509], [0.107, 3.94, 6.075], [7.954, 8.522, 5.936], [10.096, 2.412, 5.686], [7.076, 3.727, 12.358], [2.532, 9.136, 19.357], [9.88, 7.662, 17.352], [1.281, 3.764, 21.449], [8.0, 0.262, 22.831], [3.982, 0.12, 19.189], [3.999, 7.268, 21.256], [2.754, 0.265, 22.841], [5.415, 2.014, 21.73], [4.686, 7.278, 17.556], [0.999, 2.092, 18.013], [1.153, 5.324, 17.9], [9.251, 3.767, 21.245], [2.62, 1.743, 19.109], [9.25, 0.266, 21.249], [4.05, 2.018, 23.207], [0.099, 0.312, 17.605], [4.0, 0.268, 21.253], [0.167, 5.515, 21.731], [2.031, 7.243, 17.646], [7.875, 9.073, 19.142], [-0.115, 2.049, 19.619], [9.248, 7.266, 21.246], [1.28, 7.267, 21.451], [4.786, 5.885, 14.862], [9.298, 2.017, 23.205], [6.858, 9.016, 23.255], [6.857, 5.51, 23.26], [8.933, 7.466, 19.224], [5.414, 9.015, 21.733], [7.541, 3.747, 17.662], [5.141, 5.417, 19.541], [1.607, 2.015, 23.266], [6.481, 2.063, 17.768], [8.888, 0.285, 18.996], [7.883, 0.676, 17.238], [1.608, 9.015, 23.265], [-0.075, 8.99, 19.59], [2.752, 7.265, 22.842], [6.529, 0.264, 21.439], [4.0, 3.772, 21.255], [1.28, 0.265, 21.452], [6.44, 2.243, 15.6], [0.167, 2.014, 21.734], [4.946, 3.676, 17.436], [6.63, 6.386, 14.227], [2.658, 5.432, 19.305], [9.299, 9.011, 23.205], [8.003, 7.261, 22.832], [8.876, 3.84, 19.143], [6.856, 2.012, 23.254], [1.112, 9.029, 17.954], [3.65, 7.299, 19.174], [0.166, 9.014, 21.734], [9.744, 6.753, 15.56], [6.53, 3.765, 21.44], [2.449, 7.547, 13.649], [1.574, -0.484, 14.39], [5.046, 9.008, 19.649], [6.526, 7.263, 21.447], [2.752, 3.764, 22.842], [9.298, 5.512, 23.202], [8.003, 3.762, 22.83], [-0.104, 5.577, 19.514], [7.847, 1.986, 19.412], [4.049, 5.516, 23.217], [5.159, 1.97, 19.535], [1.606, 5.515, 23.262], [3.762, 3.676, 19.07], [2.284, 3.675, 17.542], [7.889, 5.772, 19.129], [4.051, 9.017, 23.211], [5.412, 5.512, 21.738], [3.598, 5.88, 12.654], [7.092, 8.536, 11.458], [-0.24, 3.69, 17.676], [8.105, 1.303, 14.859], [8.367, 1.907, 10.844], [8.079, 5.693, 15.332], [0.742, 5.655, 15.908], [10.37, 8.013, 14.218], [6.877, 8.157, 15.273], [4.685, 3.474, 15.072], [4.844, 0.652, 17.294], [8.053, 2.772, 13.185], [6.26, 2.644, 11.405], [0.967, 9.131, 12.063], [2.491, 1.102, 13.213], [3.425, 7.472, 15.763], [6.225, 5.604, 17.657], [3.381, 1.488, 15.178]]}, "run_times": ["melt and quench of 2 cells with the learned potential PET-MAD, 64 runs (162 atoms): 3,067 to 6,773 s each on 4 vCPUs (AMD EPYC, Intel Xeon).", "r²SCAN relaxation, 128 runs (162 atoms): 112 to 903 s each on 16 vCPUs (AMD EPYC, Intel Xeon).", "HSE06 single point, 4 runs (162 atoms): 463 to 796 s each on 16 vCPUs (AMD EPYC)."]}